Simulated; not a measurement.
{"formula": "Y4BSe2S", "space_group": "I-4m2", "property": "electric field gradients and quadrupole couplings", "method": {"name": "r²SCAN", "program": "dft", "known_error": "In our tests on 74 crystals, 83 quadrupole couplings of various elements lay typically 10% from the measured ones, and within 25% four times in five, though small ones can be far off."}, "notes": ["The gradients are for atoms at rest. Vzz is the tensor's principal value of largest size. A coupling is the size of eQVzz/h, for the isotope's tabulated quadrupole moment Q (Stone, IAEA, INDC(NDS)-0833, 2021). A site's number counts its element's sites in the structure's order."], "values": {"sites": {"Y1": {"Vzz_1e21_V_per_m2": -4.76, "asymmetry": 0.47}, "Y2": {"Vzz_1e21_V_per_m2": -8.31, "asymmetry": 0.33}, "B": {"Vzz_1e21_V_per_m2": -0.57, "asymmetry": 0.0, "Vzz_axis": "along c (towards a neighbouring Y)", "isotope": "11B", "quadrupole_coupling_size_MHz": 0.555, "highest_NQR_line_MHz": 0.278}, "Se1": {"Vzz_1e21_V_per_m2": 9.19, "asymmetry": 0.0}, "Se2": {"Vzz_1e21_V_per_m2": -1.32, "asymmetry": 0.0}, "S": {"Vzz_1e21_V_per_m2": -1.45, "asymmetry": 0.0, "isotope": "33S", "quadrupole_coupling_size_MHz": 2.44, "highest_NQR_line_MHz": 1.22}}}, "structure": {"cell": {"a": 5.625, "c": 11.286}, "sites": [["Y", "4e", 0, 0, 0.2262], ["Y", "4f", 0, 0.5, 0.5044], ["B", "2a", 0, 0, 0], ["Se", "2b", 0, 0, 0.5], ["Se", "2c", 0, 0.5, 0.25], ["S", "2d", 0, 0.5, 0.75]], "relaxed_in": "r²SCAN", "starting_structure": "a calculated one from the Alexandria database"}, "ground_state": {"method": "r²SCAN", "program": "dft", "energy_above_hull_meV_per_atom": 56, "magnetic_order": "none"}, "notes_on_the_results": {"notes": ["By Löwdin's projections, B's p orbital along the axis of Vzz holds 0.97 electrons, and the two across it 0.90 each on average. These counts move charge from anions to cations, so they compare only between sites with like neighbours, and to about 0.03 electron. In our tests an imbalance of under 0.2 electron followed the gradient poorly.", "At Y1, Y2, Se1, Se2 and S, a coarser mesh of k-points may change the gradient by up to a quarter, or by 0.04 × 10²¹ V/m² where it is small."]}, "run_times": {"this_property": ["r²SCAN single point with electric field gradients (8 atoms, 2,304 k-points): 17 s on 16 vCPUs (AMD EPYC).", "r²SCAN single point with electric field gradients (8 atoms, 1,024 k-points): 32 s on 4 vCPUs (AMD EPYC).", "r²SCAN single point (8 atoms, 600 k-points): 28 s on 4 vCPUs (Intel Xeon).", "Together these used 8.5 vCPU-minutes."]}}